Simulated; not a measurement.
{"formula": "AgCuZnSnSe4", "space_group": "I-4", "property": "Seebeck coefficient against doping and temperature", "of": {"carriers": "electrons"}, "method": {"name": "Boltzmann equation at a constant relaxation time, on r²SCAN's bands with spin–orbit coupling and without rVV10", "program": "The DFT code and BoltzTraP2 26.3.1", "known_error": "In our tests on six undoped semimetals at 300 K, it had the wrong sign in four, and missed the measured coefficients by 9 to 177 μV/K. In later tests with the DFT code on ScAs and WSi₂, whose bands overlap by over 1 eV, it had the right signs, and missed their small coefficients by up to 7 μV/K. In our tests on 18 doped crystals with gaps under 1 eV in r²SCAN, it missed 76 measured coefficients by 24 μV/K in the median, and nine in ten by under 100."}, "notes": ["BoltzTraP2 interpolated the bands from 198 k-points that symmetry leaves distinct, and misses further points near the edges by about 1 meV.", "The undoped values hang on the gap, and the coefficient above all on the assumption that electrons and holes have the same relaxation time.", "Each mass is that of one parabolic band with as many electrons and the same conductivity or Seebeck coefficient. Those are of the electrons alone, and count the undoped crystal's own among them.", "The values without an axis are for grains of all orientations side by side.", "While one sign of carrier conducts, the coefficient depends on how the relaxation time changes with energy, and not on its length. The second set of values has scattering in proportion to the density of states, which in doped crystals missed measurements by more, nearly always falling short, and sometimes had the wrong sign.", "Doping only moves the Fermi level in the static crystal's bands, which is crude at 10²¹ per cm³. Phonon drag and polarons are left out, and whether the crystal can be so doped or so heated isn't calculated.", "The remaining notes are on the crystal's structure and ground state.", "r²SCAN+rVV10 puts Cu's and Ag's filled d levels too high, so such a compound's gap is typically 0.6 to 1.1 eV too narrow, and can close."], "caution": "Some of these results are doubtful; see the notes after them.", "values": {"net_doping_per_cm3": [1e+18, 1e+19, 1e+20, 1e+21], "seebeck_coefficient_microvolt_per_K": {"300 K": [-123, -52, -55, null], "600 K": [-111, -111, -99, null], "900 K": [-94, -129, -137, null]}, "seebeck_coefficient_with_scattering_by_density_of_states_microvolt_per_K": {"300 K": [-48, -1, 34, null], "600 K": [-61, -12, 52, null], "900 K": [-46, -28, 42, null]}, "seebeck_coefficient_by_axis_microvolt_per_K": {"a": {"300 K": [-126, -54, -59, null], "600 K": [-115, -115, -106, null], "900 K": [-104, -140, -149, null]}, "c": {"300 K": [-119, -50, -46, null], "600 K": [-103, -103, -79, null], "900 K": [-72, -106, -106, null]}}, "conductivity_over_relaxation_time_1e18_per_ohm_m_s": {"300 K": [0.42, 2.3, 10, null], "600 K": [0.86, 2.1, 9.7, null], "900 K": [2.0, 2.5, 8.7, null]}, "conductivity_over_relaxation_time_by_axis_1e18_per_ohm_m_s": {"a": {"300 K": [0.41, 2.3, 11, null], "600 K": [0.85, 2.1, 10, null], "900 K": [2.0, 2.5, 9.5, null]}, "c": {"300 K": [0.46, 2.3, 9.2, null], "600 K": [0.9, 2.1, 8.3, null], "900 K": [1.9, 2.3, 7.2, null]}}, "undoped_seebeck_coefficient_microvolt_per_K": {"300 K": -157, "600 K": -99, "900 K": -88}, "undoped_seebeck_coefficient_with_scattering_by_density_of_states_microvolt_per_K": {"300 K": -138, "600 K": -70, "900 K": -48}, "undoped_seebeck_coefficient_by_axis_microvolt_per_K": {"a": {"300 K": -162, "600 K": -103, "900 K": -99}, "c": {"300 K": -149, "600 K": -91, "900 K": -67}}, "undoped_conductivity_over_relaxation_time_1e18_per_ohm_m_s": {"300 K": 0.12, "600 K": 0.77, "900 K": 1.9}, "undoped_conductivity_over_relaxation_time_by_axis_1e18_per_ohm_m_s": {"a": {"300 K": 0.12, "600 K": 0.76, "900 K": 1.9}, "c": {"300 K": 0.14, "600 K": 0.81, "900 K": 1.9}}, "undoped_carriers_of_each_sign_per_cm3": {"300 K": 2.3e+17, "600 K": 2.5e+18, "900 K": 1e+19}, "fermi_level_above_the_conduction_band_bottom_eV": {"300 K": [0.07, 0.23, 0.46, null], "600 K": [0.09, 0.2, 0.43, null], "900 K": [0.14, 0.18, 0.39, null]}, "conductivity_mass_in_electron_masses": {"300 K": [0.068, 0.12, 0.27, null], "600 K": [0.1, 0.14, 0.29, null], "900 K": [0.17, 0.19, 0.32, null]}, "seebeck_mass_in_electron_masses": {"300 K": [0.048, 0.082, 0.4, null], "600 K": [0.072, 0.1, 0.38, null], "900 K": [0.14, 0.16, 0.39, null]}, "highest_power_factor_over_relaxation_time_1e10_W_per_m_K2_s": {"300 K": 3.6, "600 K": 12, "900 K": 22}, "doping_at_that_power_factor_per_cm3": {"300 K": 1e+20, "600 K": 2e+20, "900 K": 3e+20}, "seebeck_coefficient_at_that_power_factor_microvolt_per_K": {"300 K": -51, "600 K": -89, "900 K": -115}, "with_a_coefficient_of_at_least_100_microvolt_per_K": {"highest_power_factor_over_relaxation_time_1e10_W_per_m_K2_s": {"300 K": 0.66, "600 K": 8.5}, "doping_at_that_power_factor_per_cm3": {"300 K": 2e+18, "600 K": 8e+19}, "seebeck_coefficient_at_that_power_factor_microvolt_per_K": {"300 K": -100, "600 K": -100}}, "gap_of_these_bands_eV": 0.1}, "structure": {"cell": {"a": 5.804, "c": 11.531}, "sites": [["Ag", "2a", 0, 0, 0], ["Cu", "2c", 0, 0.5, 0.25], ["Zn", "2b", 0, 0, 0.5], ["Sn", "2d", 0, 0.5, 0.75], ["Se", "8g", 0.2257, 0.2497, 0.3727]], "relaxed_in": "r²SCAN+rVV10", "starting_structure": "a calculated one from the Open Quantum Materials Database"}, "ground_state": {"method": "r²SCAN+rVV10", "program": "dft", "energy_above_hull_meV_per_atom": 21, "magnetic_order": "none"}, "notes_on_the_results": {"notes": ["The undoped crystal's own electrons and holes change the coefficient by 10 μV/K or more up to 10¹⁸ per cm³ at 600 K and up to 10¹⁹ at 900 K, and the second set's often at heavier doping and lower temperature too. Those values hang on the gap, and on giving electrons and holes the same relaxation time. r²SCAN usually makes a gap too narrow. HSE06 gives these bands a gap of 0.75 eV.", "The bands have a gap of 0.10 eV, against a gap of 0.13 eV without spin–orbit coupling. A narrow gap or an overlap can change much with the method, and these results with it.", "Within 0.3 eV of their bottom, the conduction bands have minima at Γ (one valley).", "A null Seebeck coefficient at one doping is where the Fermi level would lie over 0.5 eV beyond the gap, which wasn't calculated.", "The highest power factor is sought among the dopings of 10¹⁷ to 10²¹ per cm³ that give the coefficient the carriers' own sign, and leave the Fermi level within 0.5 eV of the gap. At 300, 600 and 900 K it is still rising at one of those limits. At 300 and 600 K its coefficient is under 100 μV/K in size, so the carriers' own conduction of heat would leave a poor thermoelectric."]}, "run_times": {"this_property": ["r²SCAN single point, 2 runs (8 atoms): 15 s (200 k-points) and 30 s (4×4×4 k-mesh) on 4 vCPUs.", "r²SCAN single point with band energies, 3 runs (8 atoms, 128 k-points): from 12 s (bands at 3 k-points) to 27 s (bands at 97 k-points) on 4 vCPUs (Intel Xeon 6975P-C), summing to 53 s.", "r²SCAN+SOC single point with band energies, 4 runs (8 atoms, 5×5×5 k-mesh): from 19 s (bands at 15 k-points) to 48 s (bands at 120 k-points) on 16 vCPUs (AMD EPYC), summing to 2.0 min.", "BoltzTraP2, band interpolation and Boltzmann transport (8 atoms, 12 bands, 198 irreducible k-points): 11 s on 4 vCPUs (AMD EPYC).", "BoltzTraP2, band interpolation and search for valleys (8 atoms, 12 bands, 198 irreducible k-points): 10 s on 4 vCPUs (AMD EPYC).", "Together these used 40 vCPU-minutes."]}}